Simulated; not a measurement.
{"formula": "GaGeBr", "space_group": "Cmcm", "property": "effective masses", "method": {"name": "r²SCAN+rVV10 without spin–orbit coupling or phonons, as the bare bands' conductivity masses, averaged over each edge's carriers at 300 K", "program": "The DFT code and BoltzTraP2 26.3.1"}, "notes": ["The layers lie in the ac plane.", "A carrier's mass is the harmonic mean over directions.", "The distance to the next band is the least at one k-point, among the states within 0.1 eV of the edge.", "Coordinates of k are in the reciprocal axes of the conventional cell."], "caution": "Some of these results are doubtful; see the notes after them.", "values": {"electron_mass_mₑ": 0.12, "electron_masses_by_direction_mₑ": {"along a": 0.063, "along c": 0.17, "along b": 0.36}, "electron_mass_within_layers_mₑ": 0.091, "electron_density_of_states_mass_mₑ": 0.14, "effective_density_of_conduction_states_at_300_K_per_cm3": 1.3e+18, "conduction_bottom_at": "zone-boundary point k = (0, 1, 0)", "distance_to_the_next_conduction_band_eV": 0.15, "hole_mass_mₑ": 0.16, "hole_masses_by_direction_mₑ": {"along a": 0.057, "along c": 2.2, "along b": 2.6}, "hole_mass_within_layers_mₑ": 0.11, "hole_density_of_states_mass_mₑ": 0.6, "effective_density_of_valence_states_at_300_K_per_cm3": 1.2e+19, "valence_top_at": "zone-boundary point k = (0, 1, 0)", "distance_to_the_next_valence_band_eV": 1.27}, "structure": {"cell": {"a": 4.248, "b": 19.35, "c": 3.869}, "sites": [["Ga", "4c", 0, 0.099, 0.25], ["Ge", "4c", 0, 0.5383, 0.25], ["Br", "4c", 0, 0.8162, 0.25]], "relaxed_in": "r²SCAN+rVV10", "starting_structure": "a calculated one from the Alexandria database"}, "ground_state": {"method": "r²SCAN+rVV10", "program": "dft", "energy_above_hull_meV_per_atom": 0, "magnetic_order": "none"}, "notes_on_the_results": {"notes": ["The gap of these bands, 0.53 eV, is well under HSE06's with spin–orbit coupling, 0.93, so a light band's mass is probably too light.", "The remaining notes are on the crystal's structure and ground state.", "At its size, the gap in r²SCAN+rVV10 is typically 20 to 40% too narrow, by our tests, and can be under half the real one."], "on_the_method": {"known_error": "These bands' gap is far from HSE06's, which our tests don't cover, and a light band's mass can then be off by a factor of two or more."}}, "run_times": {"this_property": ["r²SCAN+rVV10 single point with band energies, 2 runs (6 atoms, 128 k-points): 9 s (bands at 70 k-points) and 10 s (bands at 116 k-points) on 4 vCPUs (AMD EPYC).", "r²SCAN+rVV10 single point with band energies, 4 runs (6 atoms, 128 k-points): from 6 s (bands at 187 k-points) to 8 s (bands at 320 k-points) on 16 vCPUs, summing to 28 s.", "BoltzTraP2, band interpolation and Boltzmann transport (6 atoms, 3 bands, 607 irreducible k-points): 37 s on 4 vCPUs (AMD EPYC).", "Together these used 11 vCPU-minutes."]}}